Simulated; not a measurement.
{"formula": "Y2ScMg", "space_group": "P4/mmm", "property": "orbital make-up of the electronic states", "method": {"name": "r²SCAN, with Löwdin's projections of the states", "program": "our DFT code", "known_error": "In our tests on 61 crystals, our DFT code and VASP agreed within 0.05 eV on a centre and 1 point on a share nine times in ten, but another choice of orbitals often changes a share by 10 to 60% of itself, and typically moves a centre by 0.1 eV, or by 0.3 for an early metal's d and 0.7 for a metal's p."}, "notes": ["Our DFT code projects the states on free atoms' orbitals, made orthogonal by Löwdin's method, and our own script averages over energy, so counts and shares are approximate.", "A shell's centre is the mean energy of the middle 80% of its filled states, over all its element's atoms, and its marks are the means around their 10% and 90% points. Its count includes its share of the bonds, so a formally empty shell has one too.", "Energies are from the Fermi level, and states are counted down to −17 eV. A shell may have gaps between its marks, so its centre is a mean and needn't be a level. Weight in a distant band can pull a mark far out, and the centre too.", "Densities of states are of both spins, and are converged to about 5%, except beside narrow peaks and in dips. Those at the Fermi level are averaged over about 0.1 eV, so beside a steep edge they take in its tail.", "The rest of the states lies in shells that aren't named, such as most elements' outer s, or in no orbital, as between the atoms. Most metals' empty p shells aren't projected on, so their neighbours' counts and shares take in part of that weight.", "The d shells of Y and Sc are wide enough to take in part of the neighbours' states, so their weight in the filled states and at the Fermi level can be too high.", "The remaining notes are on the crystal's structure and ground state.", "r²SCAN can give a metal moments that are too large, or that the real one lacks, and can choose the wrong order."], "structure": {"cell": {"a": 3.657, "c": 8.558}, "sites": [["Y", "2g", 0, 0, 0.2554], ["Sc", "1c", 0.5, 0.5, 0], ["Mg", "1d", 0.5, 0.5, 0.5]], "relaxed_in": "r²SCAN", "starting_structure": "a calculated one from the Alexandria database"}, "values": {"filled_shells": {"Y 4d": {"electrons_per_atom": 2.3, "centre_eV": -0.99, "lower_mark_eV": -2.5, "upper_mark_eV": -0.2}, "Sc 3d": {"electrons_per_atom": 1.7, "centre_eV": -0.73, "lower_mark_eV": -1.8, "upper_mark_eV": -0.2}}, "states_at_the_fermi_level_per_eV_per_atom": 0.87, "mean_states_per_eV_per_atom_in_ranges_from_the_fermi_level": {"−1.5 to 0 eV": 1.05, "−0.3 to 0 eV": 1.13, "0 to 0.3 eV": 1.04, "0 to 1.5 eV": 1.07}, "shares_at_the_fermi_level_percent": {"Y 4d": 53, "Sc 3d": 25, "the rest": 21}, "states_at_the_fermi_level_per_eV_per_atom_of_its_element": {"Y 4d": 0.93, "Sc 3d": 0.89}}, "ground_state": {"method": "r²SCAN", "program": "our DFT code", "energy_above_hull_meV_per_atom": 44, "magnetic_order": "ferromagnetic"}, "notes_on_the_results": {"notes": ["Within 1.5 eV of the Fermi level the density of states, per eV and atom and averaged over about 0.1 eV, is highest (1.53) at −0.35 eV. Within 1.5 eV of the Fermi level it is lowest (0.70) at the lower end of that range."]}, "run_times": {"this_property": ["Our DFT code, r²SCAN single point with density of states (4 atoms, 400 k-points, 2,592-point k-mesh for the density of states, spin-polarised): 15 s on 16 vCPUs (AMD EPYC)."]}}